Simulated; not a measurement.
{"formula": "YMg2Pd5", "space_group": "I4/mmm", "property": "phonon-limited electrical resistivity", "method": {"name": "Harmonic phonons and their coupling to the electrons by linear response in r²SCAN, without spin–orbit coupling, and then the Boltzmann equation, whose result our own script scales to the converged plasma energy", "program": "dft", "known_error": "In our tests it gave 0.35 to 1.6 times the measured resistivities of 37 compounds, and typically 0.85 times."}, "notes": ["The mesh of phonons stands for a supercell 12 Å wide. The electrons' smearing of 0.4 eV, with which the phonons were calculated, can hide a weak charge-density wave. For the sums over the Fermi surface, the phonons and their coupling were interpolated onto a much denser mesh.", "The resistivity that is given without an axis is the inverse of the conductivity's mean over directions, the mean free path is a mean too, and the plasma energy a root mean square.", "In our tests on 20 superconductors, λ in r²SCAN was typically 1.5 times the value inferred from experiment."], "caution": "Some of these results are doubtful; see the notes after them.", "values": {"resistivity_300K_microohm_cm": 8.8, "resistivity_by_axis_300K_microohm_cm": {"a": 9.7, "c": 7.4}, "resistivity_rise_300K_percent_per_K": 0.36, "resistivity_77K_microohm_cm": 1.6, "resistivity_of_8nm_wire_along_best_of_three_axes_300K_microohm_cm": 19, "current_weighted_mean_free_path_300K_nm": 21, "drude_lifetime_300K_fs": 28, "electronic_thermal_conductivity_by_wiedemann_franz_300K_W_per_m_K": 83, "plasma_energy_eV": 4.5, "plasma_energy_by_axis_eV": {"a": 4.3, "c": 4.9}, "root_mean_square_fermi_speed_1e6_m_per_s": 0.67, "states_of_both_spins_at_fermi_level_per_eV_per_atom": 0.28, "electron_phonon_coupling_lambda": 0.15, "transport_electron_phonon_coupling": 0.15, "phonon_energy_below_which_half_of_the_transport_coupling_lies_meV": 14, "phonon_energy_below_which_half_of_the_resistivity_at_77K_lies_meV": 12}, "structure": {"cell": {"a": 4.199, "c": 14.925}, "sites": [["Y", "2a", 0, 0, 0], ["Mg", "4e", 0, 0, 0.2519], ["Pd", "2b", 0, 0, 0.5], ["Pd", "8g", 0, 0.5, 0.1358]], "relaxed_in": "r²SCAN", "starting_structure": "a calculated one from the Alexandria database"}, "ground_state": {"method": "r²SCAN", "program": "dft", "energy_above_hull_meV_per_atom": 24, "magnetic_order": "none"}, "notes_on_the_results": {"notes": ["In μΩ cm, the resistivity is 1207 times the transport coupling, λ_tr, over the square of the plasma energy in eV, times 0.97 for how fully 300 K excites the phonons, and times 0.99 for the rest: the current favours the states that scatter least, and the bands change within kT of the Fermi level. The rise with temperature and the value at 77 K are by Ziman's formula, which at 77 K lay 10 to 80% above the full Boltzmann equation in our tests.", "The wire is a square one along c, the best of three directions at right angles, whose walls scatter every electron diffusely. Wires in other directions may differ: in our two tests on cubic metals, they gave up to 7% more in NiAl, and about twice as much in ReO₃.", "The mean free path isn't scaled to the converged plasma energy, and its convergence with the mesh for the Fermi surface wasn't checked. With an eighth of the points on the mesh for the Fermi surface, the resistivity comes out within 1%, and the wire's differs by under 1%. The full mesh's density of states is within 3% of the converged one. The phonons' own mesh wasn't refined. The phonons were calculated directly at none of the wavevectors that would double the primitive cell, so an instability there could be missed."]}, "run_times": {"this_property": ["r²SCAN single point, 2 runs (8 atoms): 9 s (64 k-points) and 18 s (800 k-points) on 4 vCPUs (Intel Xeon).", "r²SCAN relaxation (8 atoms, 400 k-points, 5 steps): 16 s on 4 vCPUs (Intel Xeon).", "r²SCAN DFPT electron–phonon coupling with its ground state, Boltzmann resistivity and Eliashberg equations (8 atoms, 243 k-points, 9-point q-mesh, 4,608-point fine k- and q-mesh): 15 min on 60 vCPUs (Intel Xeon).", "Together these used 15 vCPU-hours."]}}